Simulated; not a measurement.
{"formula": "Sc5Pd2Bi", "space_group": "I4/mcm", "property": "plasma frequency and Fermi velocity", "method": {"name": "r²SCAN", "program": "The DFT code and BoltzTraP2 26.3.1", "known_error": "In our tests on 28 metals, its plasma frequencies missed the measured ones by 13% in the median and were mostly too high, most of all in the magnets Fe and FeSn, at 1.7 and 2.6 times the measured."}, "notes": ["BoltzTraP2 interpolated the bands from 1183 irreducible k-points. The sums over the Fermi surface are at 300 K, without spin–orbit coupling. The plasma frequency is Drude's, unscreened. All electrons are taken to have one mean free path λ, which isn't calculated. Correlations that make electrons heavier are left out."], "values": {"plasma_frequency_eV": 1.76, "rms_fermi_velocity_1e5_m_per_s": 2.09, "resistivity_times_mean_free_path_1e-16_ohm_m2": 35.7, "lowest_plasma_frequency_eV": 1.6, "highest_plasma_frequency_eV": 2.05, "resistivity_times_mean_free_path_along_best_axis_1e-16_ohm_m2": 26.4, "resistivity_times_mean_free_path_along_worst_axis_1e-16_ohm_m2": 43.5}, "structure": {"cell": {"a": 7.309, "c": 12.906}, "sites": [["Sc", "4c", 0, 0, 0], ["Sc", "16l", 0.1518, 0.6518, 0.1425], ["Pd", "8h", 0.3606, 0.8606, 0], ["Bi", "4a", 0, 0, 0.25]], "relaxed_in": "r²SCAN", "starting_structure": "a calculated one, made by putting other elements into a structure from the Materials Project or the Crystallography Open Database and relaxing it with the learned potential PET-OMat"}, "ground_state": {"method": "r²SCAN", "program": "dft", "energy_above_hull_meV_per_atom": 35, "magnetic_order": "none"}, "notes_on_the_results": {"notes": ["The plasma frequency is 1.60 eV in the ab plane and 2.05 along c, with a root mean square of 1.76. On their own k-mesh, these sums have 0.59 states per eV and atom at the Fermi level.", "The resistivity times λ is 43.5 × 10⁻¹⁶ Ω m² in the ab plane and 26.4 along c, with a harmonic mean of 35.7."]}, "run_times": {"this_property": ["r²SCAN single point with band energies, 10 runs (16 atoms, 147 k-points): from 16 s (bands at 30 k-points) to 88 s (bands at 320 k-points) on 16 vCPUs, summing to 9.0 min.", "BoltzTraP2, band interpolation and Boltzmann transport, 5 runs (16 atoms, 12 bands): from 4 s (30 irreducible k-points) to 13 s (1,183 irreducible k-points) on 4 vCPUs, summing to 32 s.", "Together these used 2.4 vCPU-hours."]}}